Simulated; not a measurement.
{"formula": "MoO(PO4)", "space_group": "P4/n", "property": "lattice thermal conductivity", "of": {"temperature_K": 300}, "method": {"name": "the phonons' Boltzmann equation with three-phonon, four-phonon and isotope scattering but none by spins, and wave-like tunnelling between branches, on forces from r²SCAN+U+rVV10", "program": "The DFT code, phono3py 4.13 and FourPhonon 1.3, with our own scripts for the force constants", "known_error": "In our test of r²SCAN near 300 K on 44 crystals that are bonded in three dimensions, it lay typically 13% above single crystals' measured values and 50% above polycrystals', and one in ten was off by a factor of 2. None of those was a metal or a magnet, or held hydrogen."}, "notes": ["The crystal is taken as perfectly ordered, and any mixing of its elements on one kind of site, as in a solid solution, would usually lower the conductivity, and greatly if their masses differ widely.", "The conductivity is a mean over directions, for the perfect lattice as it is at 0 K, whether or not that survives to this temperature.", "The force constants were fitted to the forces in 100 randomly displaced supercells, with Born charges found by perturbation theory with PBEsol+U, on the crystal as relaxed in that, with a U of 4.38 eV on Mo.", "The forces are those of the ferromagnetic state that was calculated, at 0 K. Heat that the spins carry is left out, and so is their scattering of phonons. That scattering would lower the lattice's part, above all where the spins are disordered. In our test at 300 K, MnF₂, MnO and MnTe, and NiO and Fe₂O₃ with a U, came out at 0.7 to 1.4 times their measured conductivities, but Cr₂O₃ at 3.4 times.", "The strongest bonds set the cubic forces' share, which says little of a loosely held atom.", "The carriers' medians are weighted by the heat that each mode carries, and that of the free path needn't be the product of the other two. These medians follow whichever modes still carry the heat, so more scattering can raise them.", "The carriers' speed along a direction is only its part that way, and the figures that name no direction are of the mean.", "Branches are counted from the lowest at each wavevector.", "The phonons' mesh has 539 wavevectors, and a listed mode's share of the heat is that of all its equivalent wavevectors together. The modes nearest Γ also stand for the longer waves that the mesh misses, so their shares, and those of the lowest frequencies, depend on the mesh.", "Tunnelling between branches is in the conductivity, and is left out of the shares of the heat and of the medians.", "The grains' walls are taken to scatter every phonon. The values by axis within one grain have the bulk crystal's tunnelling.", "An element's sites are numbered in the order in which the structure lists them.", "The heat capacity and the diffusivity too are the vibrations' alone.", "Wavevectors q are in the reciprocal axes of the conventional cell.", "The remaining notes are on the crystal's structure and ground state.", "r²SCAN+U+rVV10 can choose the wrong magnetic order, or give one to a crystal that really has none.", "A U can give moments to a compound with one d electron that really has none, as it does the metal SrVO₃, and VO₂, whose ions really pair."], "caution": "The crystal's structure or ground state is in some doubt; see the notes after the results.", "structure": {"origin_choice": 2, "cell": {"a": 6.181, "c": 4.162}, "sites": [["Mo", "2c", 0.25, 0.25, 0.3081], ["P", "2a", 0.25, 0.75, 0], ["O", "2c", 0.25, 0.25, 0.7127], ["O", "8g", 0.0578, 0.6863, 0.788]], "relaxed_in": "r²SCAN+U+rVV10 (U = 2.7 eV on Mo)", "starting_structure": "a calculated one from the Materials Project"}, "values": {"conductivity_W_per_m_K": 11, "conductivity_by_axis_W_per_m_K": {"a": 13, "b": 13, "c": 5.8}, "isotopically_pure_conductivity_W_per_m_K": 11, "conductivity_in_100_nm_grains_W_per_m_K": 6.6, "conductivity_by_axis_within_one_100_nm_grain_W_per_m_K": {"a": 8.1, "b": 8.1, "c": 3.7}, "frequency_below_which_heat_is_carried_in_100_nm_grains_cm-1": {"50%": 98, "90%": 343}, "percent_of_heat_by_the_lowest_three_branches_in_100_nm_grains": 66, "lattice_thermal_diffusivity_mm2_per_s": 4.5, "isochoric_heat_capacity_MJ_per_m3_K": 2.37, "heat_carriers": {"median_free_path_nm": 43, "median_speed_km_per_s": 3.3, "median_lifetime_ps": 13, "percent_of_heat_capacity_that_carries_half_the_heat": 1.2}, "heat_carriers_along_the_best_direction": {"median_speed_km_per_s": 2.7, "median_lifetime_ps": 14, "percent_of_heat_capacity_that_carries_half_the_heat": 0.73}, "heat_carriers_along_the_worst_direction": {"median_speed_km_per_s": 2.1, "median_lifetime_ps": 11, "percent_of_heat_capacity_that_carries_half_the_heat": 0.78}, "frequency_below_which_heat_is_carried_cm-1": {"50%": 75, "90%": 236}, "percent_of_heat_by_frequency_cm-1": {"0 to 50": 18, "50 to 100": 49, "100 to 150": 17, "150 to 200": 5, "200 to 250": 2, "250 to 300": 2, "300 to 350": 2, "350 to 400": 2, "over 400": 3}, "percent_of_heat_by_branch": {"1": 21, "2": 32, "3": 24, "4": 6, "5": 1, "6": 2, "7 to 42": 13}, "modes_that_carry_the_most_heat": [{"branch": 3, "at": "q = (1/7, 0, 0)", "equivalent_wavevectors": 4, "frequency_cm-1": 55, "speed_km_per_s": 6.5, "lifetime_ps": 33, "percent_of_heat": 4.9}, {"branch": 3, "at": "q = (1/7, 0, 1/11)", "equivalent_wavevectors": 8, "frequency_cm-1": 62, "speed_km_per_s": 5.8, "lifetime_ps": 21, "percent_of_heat": 4.1}, {"branch": 2, "at": "q = (1/7, 0, 0)", "equivalent_wavevectors": 4, "frequency_cm-1": 28, "speed_km_per_s": 3.6, "lifetime_ps": 86, "percent_of_heat": 3.9}, {"branch": 2, "at": "q = (1/7, 0, 1/11)", "equivalent_wavevectors": 8, "frequency_cm-1": 37, "speed_km_per_s": 3.5, "lifetime_ps": 46, "percent_of_heat": 3.2}, {"branch": 1, "at": "q = (1/7, 0, 0)", "equivalent_wavevectors": 4, "frequency_cm-1": 26, "speed_km_per_s": 3.4, "lifetime_ps": 76, "percent_of_heat": 3.2}, {"branch": 2, "at": "q = (1/7, 1/7, 1/11)", "equivalent_wavevectors": 8, "frequency_cm-1": 59, "speed_km_per_s": 4.4, "lifetime_ps": 30, "percent_of_heat": 3.1}, {"branch": 2, "at": "q = (1/7, 1/7, 0)", "equivalent_wavevectors": 4, "frequency_cm-1": 54, "speed_km_per_s": 4.7, "lifetime_ps": 44, "percent_of_heat": 2.8}, {"branch": 3, "at": "q = (1/7, 1/7, 1/11)", "equivalent_wavevectors": 8, "frequency_cm-1": 75, "speed_km_per_s": 5.4, "lifetime_ps": 16, "percent_of_heat": 2.4}], "heat_capacity_weighted_anharmonic_linewidth_percent_of_frequency": 1.0, "cubic_forces_at_classical_thermal_displacements_percent_of_harmonic": 13, "four_phonon_percent_of_heat_carrying_phonons_scattering": 6, "tunnelling_percent_of_conductivity": 2}, "ground_state": {"method": "r²SCAN+U+rVV10", "program": "dft", "energy_above_hull_meV_per_atom": 0, "magnetic_order": "ferromagnetic", "kind_of_order_is_decided_in_this_method": false}, "notes_on_the_results": {"notes": ["The conductivity would be 7% higher without four-phonon scattering, and 1% lower in the relaxation-time approximation.", "Our own correction for the longest sound waves, which phono3py's mesh samples poorly, gives 14% of the conductivity.", "Tunnelling isn't calculated again for the mean values without four-phonon scattering, with one isotope of each element and in grains, but is held at 0.21 W/(m K).", "By the fitted force constants, the lowest optical mode at Γ is 132 cm⁻¹, moving the atoms mostly perpendicular to c, with 54% of its kinetic energy on Mo and 38% on O (23% on O2 and 14% on O1); and the lowest mode of the waves that double the cell, at X, is 87 cm⁻¹, moving the atoms mostly along c, with 46% of its kinetic energy on Mo, 40% on O (32% on O2) and 14% on P.", "A separate calculation of its harmonic spectrum, by frozen waves, found no imaginary mode at its own wavevectors.", "The remaining notes are on the crystal's structure and ground state.", "The magnetic order is undecided, since the lowest states are too close to rank with confidence.", "The gap depends on the order: in r²SCAN+U+rVV10 and on the same k-points, another state, with opposed spins and no net moment, has a gap that is 0.25 eV wider.", "The gap in r²SCAN+U+rVV10 may be too narrow, but a U on Mo or W can also open a gap in a crystal that is really a metal."]}, "run_times": {"this_property": ["Drawing of randomly displaced supercells: 2 s on 4 vCPUs (AMD EPYC).", "r²SCAN+U+rVV10 single point, 104 runs (spin-polarised): from 11 s (42 atoms, 2×2×2 k-mesh) to 36 s (70 atoms, 10 k-points) on 16 vCPUs, summing to 35 min.", "PBEsol+U single point, 5 runs (14 atoms, spin-polarised): from 7 s (45 k-points, light settings) to 18 s (216 k-points) on 4 vCPUs (AMD EPYC), summing to 48 s.", "PBEsol+U search for the lowest filling of the orbitals, 2 runs (14 atoms, 16 k-points, spin-polarised, light settings): 5 to 16 s each on 4 vCPUs (AMD EPYC).", "PBEsol+U relaxation (14 atoms, 54 k-points, spin-polarised, 8 steps): 18 s on 4 vCPUs (AMD EPYC).", "PBEsol+U single point with band energies (14 atoms, 216 k-points, bands at 71 k-points, spin-polarised): 10 s on 16 vCPUs (AMD EPYC).", "PBEsol+U single point with band energies, 2 runs (14 atoms, 216 k-points, spin-polarised): 15 s (bands at 10 k-points) and 17 s (bands at 19 k-points) on 4 vCPUs (AMD EPYC).", "PBEsol+U DFPT permittivity and Born charges with their ground state (14 atoms, 90 k-points, spin-polarised): 79 s on 16 vCPUs (AMD EPYC).", "phono3py and FourPhonon, phonon Boltzmann transport with three-phonon scattering and randomly sampled four-phonon processes, after a fit of force constants to given forces (14 atoms, 539 three-phonon q-points): 4.1 min on 16 vCPUs (AMD EPYC).", "Together these used 11 vCPU-hours."]}}